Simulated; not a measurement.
{"formula": "ScPu2Br6", "space_group": "C2/m", "property": "magnetic ground state among collinear orders", "method": {"name": "r²SCAN+rVV10", "program": "dft", "known_error": "On compounds of Ce, Yb and the actinides in our tests, it told rightly whether a magnet has a net moment or is an antiferromagnet in 29 of 41, and gave moments to 30 of 43 that have no magnetic order."}, "notes": ["The moments are spins alone, and a site's is that within a sphere whose radius is about 0.4 of its atom's shortest bond.", "The values with spin–orbit coupling rest on a further run, with no atom moved and the spins started along c. All the others leave it out. A small change in an actinide's spin doesn't show that the coupling matters little.", "A partly filled 5f shell has several states in r²SCAN, and a calculation can end in one that is up to 0.1 eV per atom above the lowest, with another gap and another ranking of the magnetic orders.", "The moments on plutonium are the spins alone, without the orbital moment, which opposes the spin and is usually as large or larger. The real moments on plutonium, and their order, may be quite different, or they may vanish. With five 5f electrons plutonium's real moment is about 1 μB at most, and with six it is zero, so a larger spin here doesn't mean a larger real moment.", "r²SCAN puts the filled 5f levels of plutonium too high and the empty ones too low, so the real gap may be much wider than r²SCAN's, as it was by 1.5 to 2 eV in our tests of three dioxides.", "The ground state's two gaps alone don't show whether spin–orbit coupling has inverted the bands."], "caution": "Some of these results are doubtful; see the notes after them.", "structure": {"cell": {"a": 15.419, "b": 3.852, "c": 9.602, "beta": 107.79}, "sites": [["Sc", "2a", 0, 0, 0], ["Pu", "4i", 0.3224, 0, 0.6463], ["Br", "4i", 0.0215, 0, 0.2916], ["Br", "4i", 0.3202, 0, 0.337], ["Br", "4i", 0.3703, 0, 0.9754]], "relaxed_in": "r²SCAN+rVV10", "starting_structure": "a calculated one from the Alexandria database"}, "values": {"magnetic_order": "ferromagnetic", "kind_of_order_is_decided_in_this_method": true, "net_moment_μB_per_formula_unit": 13.0, "magnetisation_T": 0.56, "site_moments_μB": {"Sc": 0.48, "Pu": 5.32}, "with_spin_orbit": {"sizes_of_spin_moments_μB": {"Sc": 0.49, "Pu": 5.14}, "net_spin_moment_μB_per_formula_unit": 12.74}, "without_it_on_the_same_k_points": {"sizes_of_spin_moments_μB": {"Sc": 0.48, "Pu": 5.32}, "net_spin_moment_μB_per_formula_unit": 13.0}, "list_of_orders": [{"order": "parallel spins", "energy_meV_per_magnetic_atom": 0}, {"order": "spins opposed in none of the Pu–Pu pairs at 3.57 Å, none of the Pu–Sc pairs at 4.13 Å, 1/3 at 6.83 Å and all of the Pu–Pu pairs at 6.88 Å", "energy_meV_per_magnetic_atom": 1.2}, {"order": "parallel spins (0.1 μB on Sc)", "energy_meV_per_magnetic_atom": 15.7}, {"order": "spins opposed in all of the Pu–Pu pairs at 3.57 Å, none of the Pu–Sc pairs at 4.13 Å, none at 6.83 Å and all of the Pu–Pu pairs at 6.88 Å", "energy_meV_per_magnetic_atom": 117}]}, "ground_state": {"method": "r²SCAN+rVV10", "program": "dft", "energy_above_hull_meV_per_atom": 42}, "notes_on_the_results": {"notes": ["By their coarse meshes of k-points, the list's energies can be several meV off.", "This is the lowest state found from 19 collinear starts. The list's distances and energies, per Sc or Pu atom, are from rougher runs with fewer k-points, on the structure relaxed from parallel spins. With the full k-points, and relaxed only where that promised a gain, the best other state lies 1.2 meV per Sc or Pu atom higher. The list leaves out further states, from +15.8 up."]}}